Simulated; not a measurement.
{"formula": "Fe5GeB2", "space_group": "I4/mcm", "property": "orbital make-up of the electronic states", "method": {"name": "r²SCAN, with Löwdin's projections of the states", "program": "our DFT code", "known_error": "In our tests on 61 crystals, our DFT code and VASP agreed within 0.05 eV on a centre and 1 point on a share nine times in ten, but another choice of orbitals often changes a share by 10 to 60% of itself, and typically moves a centre by 0.1 eV, or by 0.3 for an early metal's d and 0.7 for a metal's p."}, "notes": ["Our DFT code projects the states on free atoms' orbitals, made orthogonal by Löwdin's method, and our own script averages over energy, so counts and shares are approximate.", "A shell's centre is the mean energy of the middle 80% of its filled states, over all its element's atoms, and its marks are the means around their 10% and 90% points. Its count includes its share of the bonds, so a formally empty shell has one too.", "Energies are from the Fermi level, and states are counted down to −12 eV, or −17 for Ge 4s, Ge 4p and B 2p. A shell may have gaps between its marks, so its centre is a mean and needn't be a level. Weight in a distant band can pull a mark far out, and the centre too.", "Densities of states are of both spins, and are converged to about 5%, except beside narrow peaks and in dips. Those at the Fermi level are averaged over about 0.1 eV, so beside a steep edge they take in its tail.", "The rest of the states lies in shells that aren't named, such as most elements' outer s, or in no orbital, as between the atoms. Most metals' empty p shells aren't projected on, so their neighbours' counts and shares take in part of that weight.", "The remaining notes are on the crystal's structure and ground state.", "r²SCAN puts the magnetic metals Cr, Fe and Co too low in energy beside many of their compounds, so one that has been made can seem unstable, most of all where that element is among its competing phases.", "r²SCAN can give a metal moments that are too large, or that the real one lacks, and can choose the wrong order."], "structure": {"cell": {"a": 5.594, "c": 10.495}, "sites": [["Fe", "4c", 0, 0, 0], ["Fe", "16l", 0.1664, 0.6664, 0.1343], ["Ge", "4a", 0, 0, 0.25], ["B", "8h", 0.3821, 0.8821, 0]], "relaxed_in": "r²SCAN", "starting_structure": "a calculated one from the Alexandria database"}, "values": {"filled_shells": {"Fe 3d": {"electrons_per_atom": 6.8, "centre_eV": -3.07, "lower_mark_eV": -5.5, "upper_mark_eV": -1.1}, "Ge 4s": {"electrons_per_atom": 1.4, "centre_eV": -10.34, "lower_mark_eV": -11.9, "upper_mark_eV": -5.3}, "Ge 4p": {"electrons_per_atom": 3.3, "centre_eV": -4.67, "lower_mark_eV": -7.2, "upper_mark_eV": -1.9}, "B 2p": {"electrons_per_atom": 2.8, "centre_eV": -4.95, "lower_mark_eV": -8.7, "upper_mark_eV": -1.7}}, "states_at_the_fermi_level_per_eV_per_atom": 0.47, "mean_states_per_eV_per_atom_in_ranges_from_the_fermi_level": {"−1.5 to 0 eV": 0.51, "−0.3 to 0 eV": 0.48, "0 to 0.3 eV": 0.56, "0 to 1.5 eV": 0.72}, "shares_at_the_fermi_level_percent": {"Fe 3d": 82, "B 2p": 8, "Ge 4p": 4, "Ge 4s": 1, "the rest": 5}, "states_at_the_fermi_level_per_eV_per_atom_of_its_element": {"Fe 3d": 0.61, "Ge 4s": 0.028, "Ge 4p": 0.15, "B 2p": 0.16}}, "ground_state": {"method": "r²SCAN", "program": "our DFT code", "energy_above_hull_meV_per_atom": 37, "magnetic_order": "ferromagnetic"}, "notes_on_the_results": {"notes": ["Within 1.5 eV of the Fermi level the density of states, per eV and atom and averaged over about 0.1 eV, is highest (1.02) at the upper end of that range. Within 1.5 eV of the Fermi level it is lowest (0.32) at −0.60 eV."]}, "run_times": {"this_property": ["Our DFT code, r²SCAN single point with density of states (16 atoms, 7×7×7 k-mesh, 13×13×13 k-mesh for the density of states, spin-polarised): 57 s on 16 vCPUs (AMD EPYC)."]}}